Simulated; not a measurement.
{"formula": "LiHgPS4", "space_group": "I-4", "property": "electric field gradients and quadrupole couplings", "method": {"name": "r²SCAN", "program": "dft", "known_error": "These runs use's own PAW data, which differ from the ground state's."}, "notes": ["The gradients are for atoms at rest. Vzz is the tensor's principal value of largest size. A coupling is the size of eQVzz/h, for the isotope's tabulated quadrupole moment Q (Stone, IAEA, INDC(NDS)-0833, 2021).", "Spin–orbit coupling is left out, which can move the gradients at and beside Hg. In our tests it moved some heavy elements' by next to nothing, and Bi's in Bi₂Se₃ by over half.", "We haven't compared a gradient at Hg with measurement, so the known error doesn't cover it.", "The remaining notes are on the crystal's structure and ground state.", "The gap in r²SCAN is typically 20 to 30% too narrow, by our tests."], "structure": {"cell": {"a": 5.952, "c": 9.345}, "sites": [["Li", "2a", 0, 0, 0], ["Hg", "2b", 0, 0, 0.5], ["P", "2c", 0, 0.5, 0.25], ["S", "8g", 0.2012, 0.2807, 0.1396]], "relaxed_in": "r²SCAN", "starting_structure": "a calculated one, made by putting other elements into a structure from the Materials Project or the Crystallography Open Database and relaxing it with the learned potential PET-OMat"}, "values": {"sites": {"Li": {"Vzz_1e21_V_per_m2": 0.02, "asymmetry": 0.0, "isotope": "7Li", "quadrupole_coupling_size_MHz": 0.019, "highest_NQR_line_MHz": 0.01}, "Hg": {"Vzz_1e21_V_per_m2": 7.19, "asymmetry": 0.0, "Vzz_axis": "along c", "isotope": "201Hg", "quadrupole_coupling_size_MHz": 67.3, "highest_NQR_line_MHz": 33.6}, "P": {"Vzz_1e21_V_per_m2": 0.32, "asymmetry": 0.0}, "S": {"Vzz_1e21_V_per_m2": 17.9, "asymmetry": 0.65, "isotope": "33S", "quadrupole_coupling_size_MHz": 30.1, "highest_NQR_line_MHz": 16.0}}}, "ground_state": {"method": "r²SCAN", "program": "dft", "energy_above_hull_meV_per_atom": 0, "magnetic_order": "none"}, "run_times": {"this_property": ["r²SCAN single point with electric field gradients (7 atoms, 245 k-points): 23 s on 4 vCPUs (Intel Xeon)."]}}